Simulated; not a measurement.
{"formula": "ReTcS4", "space_group": "P-1", "property": "band gap", "method": {"name": "HSE06, without phonons or spin–orbit coupling, but for the values that name the coupling", "program": "dft", "known_error": "In our tests on 150 semiconductors to which it gave 1 to 4 eV, HSE06 missed the measured gap by 0.3 eV on average, and was up to about 1 eV too narrow in ionic ones."}, "notes": ["HSE06's band edges were sought on its k-mesh, at points where the ground state's bands lie at or near their edges, and where its own levels pointed to a narrower gap. So a place that symmetry doesn't fix is usually taken from those bands, and is only rough.", "The change that spin–orbit coupling makes to the gap is from HSE06 made self-consistent with it.", "Coordinates of k are in the reciprocal axes of the conventional cell."], "values": {"band_gap_eV": 1.55, "gap_type": "indirect", "valence_top_at": "near k = (0.01, −0.18, 0.27)", "conduction_bottom_at": "zone-boundary point k = (0, 0, 0.5)", "least_direct_gap_eV": 1.6, "least_direct_gap_at": "near k = (0.01, −0.13, 0.31)", "band_gap_with_spin_orbit_eV": 1.51, "least_direct_gap_with_spin_orbit_eV": 1.55}, "structure": {"cell": {"a": 6.366, "b": 6.46, "c": 6.428, "alpha": 91.49, "beta": 105.01, "gamma": 118.9}, "sites": [["Re", "2i", 0.0113, 0.2132, 0.0016], ["Tc", "2i", 0.4405, 0.1892, 0.0065], ["S", "2i", 0.2263, 0.8448, 0.7469], ["S", "2i", 0.2475, 0.1166, 0.2827], ["S", "2i", 0.2537, 0.6338, 0.1962], ["S", "2i", 0.2714, 0.3897, 0.7794]], "relaxed_in": "r²SCAN+rVV10", "starting_structure": "a calculated one from the Open Quantum Materials Database"}, "ground_state": {"method": "r²SCAN+rVV10", "program": "dft", "energy_above_hull_meV_per_atom": 0, "band_gap_eV": 1.06, "band_gap_with_spin_orbit_eV": 1.03, "magnetic_order": "none"}, "run_times": {"this_property": ["HSE06 single point with band energies, 2 runs (12 atoms): 17 s (3×3×3 k-mesh, bands at 3 k-points) and 45 s (80 k-points, bands at 7 k-points) on 16 vCPUs (Intel Xeon).", "HSE06+SOC single point with band energies (12 atoms, 3×3×3 k-mesh, bands at 3 k-points): 2.9 min on 16 vCPUs (Intel Xeon).", "Together these used 62 vCPU-minutes."]}}